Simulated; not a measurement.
{"formula": "Ra3MnSn2O9", "space_group": "P-3m1", "property": "orbital make-up of the electronic states", "method": {"name": "r²SCAN+U (U = 1.7 eV on Mn), with Löwdin's projections of the states", "program": "our DFT code", "known_error": "In our tests on eleven compounds of Cr to Ni, VASP's U, which acts on other orbitals than our DFT code's, gave the d states 1 to 9 points more of the valence edge, in one made the lowest empty state another band's, and moved the d states' centre up by up to 0.4 eV and the anion's p down by up to 0.6 in the five where those were compared, while another choice of orbitals often changes a share by 10 to 60% of itself."}, "notes": ["Our DFT code projects the states on free atoms' orbitals, made orthogonal by Löwdin's method, and our own script averages over energy, so counts and shares are approximate.", "A shell's centre is the mean energy of the middle 80% of its filled states, over all its element's atoms, and its marks are the means around their 10% and 90% points. Its count includes its share of the bonds, so a formally empty shell has one too.", "What a shell has below the lowest energy that is counted, as in the 2s bands of N, O and F, is left out, so its count can be short.", "Energies are from the valence-band top, and states are counted down to −12 eV, or −17 for Sn 5s. A shell may have gaps between its marks, so its centre is a mean and needn't be a level. Weight in a distant band can pull a mark far out, and the centre too.", "The U lowers the filled states of the shell that it acts on and raises the empty ones, so these figures depend on its size.", "The shares of the highest filled and the lowest empty state are means over any states that are degenerate with them. Those within 0.3 eV can differ, since a flatter band nearby can outweigh that state.", "The rest of the states lies in shells that aren't named, such as most elements' outer s, or in no orbital, as between the atoms. Most metals' empty p shells aren't projected on, so their neighbours' counts and shares take in part of that weight.", "The empty d shell of Ra is projected on for the shares, and not for the counts.", "The d shell of Ra is wide enough to take in part of the neighbours' states, so its weight in the filled states can be too high.", "These states are calculated without spin–orbit coupling, which would split Sn 5p.", "The remaining notes are on the crystal's structure and ground state.", "Nearly all the compounds of Ra from which the hull is built are copies of like elements' compounds, so a missing competing phase is likelier than usual.", "In our tests on oxides, the gap in r²SCAN with a U missed measured ones by 0.5 eV on average, and was about as often too wide as too narrow.", "r²SCAN+U can choose the wrong magnetic order, or give one to a crystal that really has none."], "caution": "The crystal's structure or ground state is in some doubt; see the notes after the results.", "values": {"filled_shells": {"Mn 3d": {"electrons_per_atom": 4.8, "centre_eV": -3.78, "lower_mark_eV": -4.8, "upper_mark_eV": -1.1}, "Sn 5s": {"electrons_per_atom": 0.6, "centre_eV": -6.72, "lower_mark_eV": -7.8, "upper_mark_eV": -4.8}, "Sn 5p": {"electrons_per_atom": 0.9, "centre_eV": -4.11, "lower_mark_eV": -7.4, "upper_mark_eV": -1.6}, "O 2p": {"electrons_per_atom": 5.2, "centre_eV": -1.72, "lower_mark_eV": -5.2, "upper_mark_eV": -0.3}}, "shares_within_0.3_eV_of_the_valence_band_top_percent": {"O 2p": 93, "Mn 3d": 1, "Ra 6d": 1, "Sn 5p": 1, "the rest": 4}, "shares_within_0.3_eV_of_the_conduction_band_bottom_percent": {"Mn 3d": 48, "O 2p": 30, "Sn 5s": 9, "Sn 5p": 4, "the rest": 10}, "shares_of_the_highest_filled_state_percent": {"O 2p": 98, "the rest": 2}, "shares_of_the_lowest_empty_state_percent": {"Mn 3d": 51, "O 2p": 24, "Sn 5s": 11, "Sn 5p": 4, "the rest": 10}}, "structure": {"cell": {"a": 5.817, "c": 7.121}, "sites": [["Ra", "1a", 0, 0, 0], ["Ra", "2d", "1/3", "2/3", 0.3369], ["Mn", "1b", 0, 0, 0.5], ["Sn", "2d", "1/3", "2/3", 0.8279], ["O", "3e", 0.5, 0, 0], ["O", "6i", 0.1608, 0.8392, 0.6603]], "relaxed_in": "r²SCAN+U (U = 1.7 eV on Mn)", "starting_structure": "a guess, made by putting other elements into a structure that a learned potential had relaxed, and scaling its cell"}, "ground_state": {"method": "r²SCAN+U", "program": "our DFT code", "energy_above_hull_meV_per_atom": 86, "magnetic_order": "antiferromagnetic", "kind_of_order_is_decided_in_this_method": false}, "notes_on_the_results": {"notes": ["The remaining notes are on the crystal's structure and ground state.", "The magnetic order is undecided, since the lowest states are too close to rank with confidence.", "The gap depends on the order: in r²SCAN+U and on the same k-points, another state, with a net moment of 3.0 μB per formula unit, has a gap that is 0.25 eV narrower."]}, "run_times": {"this_property": ["Our DFT code, r²SCAN+U single point with density of states, 2 runs (30 atoms, 60 k-points, 480-point k-mesh for the density of states, spin-polarised): 76 s to 4.0 min each on 16 vCPUs.", "Of these, the runs added for the analysis of the shells (methods run: r²SCAN+U) used 65 vCPU-minutes.", "Of these, the runs added for the analysis of the band edges (methods run: r²SCAN+U) used 20 vCPU-minutes.", "A calculation may also rest on runs that weren't added for it."]}}